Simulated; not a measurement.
{"formula": "Nb2Rh2GaSb", "space_group": "I-42d", "property": "large polarons", "method": {"name": "r²SCAN, by Fröhlich's model and Feynman's solution of it, from the band masses, the Born charges and the vibrations at Γ", "program": "dft", "known_error": "In our tests on six simple semiconductors and halides, the electrons' coupling lay within 20% of the value that follows from measurements in five (listed by Devreese, arXiv:cond-mat/0004497) and was half of it in CuCl (whose measured phonon we took from memory), and holes, edges of d or f bands and compounds of Pb, Bi or Po weren't tested."}, "notes": ["Spin–orbit coupling is left out. Where an edge is made of the levels of Sb, other than s levels, it can change that carrier's mass severalfold, and the other values change with the mass.", "Masses are in electron masses, at the polar phonons' energy from each band edge, and α is the Fröhlich coupling. The model leaves out short-range forces, which can trap a carrier whatever its α.", "Here k is in the reciprocal vectors of the cell that is given.", "The remaining notes are on the crystal's structure and ground state.", "In an intermetallic compound, boride, carbide or silicide of a transition metal, the gap in r²SCAN can be too wide as well as too narrow."], "caution": "Some of these results are doubtful; see the notes after them.", "structure": {"cell": {"a": 6.069, "c": 12.111}, "sites": [["Nb", "8c", 0, 0, 0.2441], ["Rh", "8d", 0.2461, 0.25, 0.125], ["Ga", "4a", 0, 0, 0], ["Sb", "4b", 0, 0, 0.5]], "relaxed_in": "r²SCAN", "starting_structure": "a calculated one from the Open Quantum Materials Database"}, "values": {"electron_frohlich_coupling": null, "electron_polaron_binding_meV": null, "electron_polaron_mass_m_e": null, "hole_frohlich_coupling": 0.193, "hole_polaron_binding_meV": 6.4, "hole_polaron_mass_m_e": 0.46, "mean_longitudinal_polar_phonon_meV": 33}, "ground_state": {"method": "r²SCAN", "program": "dft", "energy_above_hull_meV_per_atom": 3, "magnetic_order": "none"}, "notes_on_the_results": {"notes": ["ε∞ is 21.77 and ε₀ is 31.0, and 1/ε∞ − 1/ε₀, as a mean over directions, is 0.0137. The longitudinal polar modes that screen most lie at about 34 meV.", "Electrons, at Γ: the conductivity mass is 0.25, and α uses ⟨√m⟩² = 0.28. Summed over the polar modes, α is 0.15, and with a mean phonon of 33 meV the length √(ħ/2mω) is 20.1 Å. The polaron is bound by 4.9 meV, and its mass is 0.26. With the band's anisotropy, the coupling is taken to add to the polaron's mass as α = 0.17 would in a round band. By direction and band, the masses run from about 0.18 to 0.95 or more, so one mass stands for them only roughly. None of these numbers for the electrons counts as a value, since in r²SCAN another valley at a point near k = (0, 0, 0.96), or a flat stretch of the band, lies within 0.05 eV of their edge, and the model leaves that out.", "Holes, at Γ: the conductivity mass is 0.45, and α uses ⟨√m⟩² = 0.48, over 2 bands. Summed over the polar modes, α is 0.19, and with a mean phonon of 33 meV the length √(ħ/2mω) is 15.4 Å. The polaron is bound by 6.4 meV, and its mass is 0.46. With the band's anisotropy, the coupling is taken to add to the polaron's mass as α = 0.22 would in a round band. By direction and band, the masses run from about 0.24 to 1.4 or more, so one mass stands for them only roughly.", "With so narrow a calculated gap, ε∞ and a light band's mass can be far off, and the polarons' values with them."]}, "run_times": {"this_property": ["r²SCAN DFPT Γ-point phonons, permittivity and Born charges with their ground state (12 atoms, 200 k-points, further k-points of its own for the field's response): 4.5 min on 16 vCPUs (Intel Xeon).", "r²SCAN single point with band energies, 4 runs (12 atoms, 5×5×5 k-mesh): from 19 s (bands at 3 k-points) to 47 s (bands at 49 k-points) on 4 vCPUs (Intel Xeon), summing to 1.8 min.", "Together these used 79 vCPU-minutes."]}}